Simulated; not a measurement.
{"film": "amorphous In–Ga–Zn oxide (In:Ga:Zn = 1:3:6)", "defect": "one added F", "series": "Added F atoms in amorphous In–Ga–Zn oxide (In:Ga:Zn = 1:3:6), from site to site", "method": "Plane-wave PAW DFT in our DFT code, at the one k-point (¼, ¼, ¼) and at the film's own fixed lattice. r²SCAN found the structures, with the middle of a smooth cutoff at 330 eV in the searches and then at 540 eV. HSE06, DD-PBE0 and HISS are single points at those structures, at 510 eV. DD-PBE0 has 1/ε∞ = 0.288 of exact exchange, by the film's calculated ε∞, and HISS is a double range-separated hybrid. An even number of electrons was relaxed without spin, and then tested for a lower magnetic state in r²SCAN, but not in the hybrids. \"HSE06, relaxed\" is no single point, but has each structure converged again in HSE06. At each charge DFT relaxed starting structures about the site. Where a first round of those gave a form of the wanted sort, with an even number of electrons, a learned potential proposed more. The lowest form of that sort was taken, which needn't be the lowest in the cell. Where hops were searched, it then settled, step by step, into any lower minimum that it reaches with its charge kept, either over less than 0.2 eV or, if that minimum is no hop away, by a way no higher than its lowest hop. The film wasn't annealed about it. Only the ion F⁻ was searched, between the film's atoms or in the place of an O that it pushes out. The first starts lay within about 3.5 Å of the chosen O, and were followed wherever they relaxed to. A formation energy has the Fermi level at the same method's conduction edge, counts F from ½F₂ at rest, and has Kumagai and Oba's correction for a charge's images. The edges are from a 2×2×2 mesh through Γ. Electrons that spread over more than a quarter of the atoms are the band's, and give no value. Atoms' charges and spins, lengths and harmonic wavenumbers are r²SCAN's, the last with all but the defect's own atoms held. A free energy adds the ideal gases, those atoms' modes and an O₂'s spin states, less the chosen O's three modes for each O of the film that those atoms include or replace, and no other change in the film's vibrations or edges. To see whether the glass itself had relaxed, each of r²SCAN's forms was undone and relaxed, which can miss a gain. A form one hop away wasn't, and may include one. It's the end of a hop that was recorded, and others may end lower. In, Ga and Zn count as bonded to O, F or N within 2.65, 2.35 and 2.5 Å, and to Cl within 0.35 more. Two anions are bonded within 2.1 Å, or 2.3 with Cl. A metal's count of O leaves out an added O₂. Its bond to O is broken or made if it passes that length by 0.15 Å on both sides. Coordinates are in Å from the middle of the defect's anions, or from the O that has most of a lone hole, as are a form's distances to the chosen site and to other forms. The film's change leaves out any atom that is added or taken out, with its bonds.", "film's_making": "The film is modelled by 8 cubic, periodic and stoichiometric cells of 154 atoms, with no surface and no hydrogen of their own. A learned potential cooled each from a melt, at 10 K/ps from 1,900 to 700 K, at no pressure. r²SCAN relaxed the cells to zero pressure, though a cube keeps a shear stress of about 1 GPa, and aged them: it put a vacancy (neutral, and +2) or a proton at each O, or a hydride beside each metal atom, relaxed, undid that and relaxed again, and kept any form that was over 0.04 eV lower with no O–O or metal–metal bond. A wider search can still find lower ones. A sputtered or ALD film isn't made so, and its structure may differ.", "known_errors": "At 30 sites of ten such defects in three compositions, r²SCAN's search was repeated with up to twice the starts and other random shakes. Of their 55 forms, 51 kept their energy within 0.05 eV. The other four differed by 0.3 to 0.5 eV (20 to 35% of r²SCAN's mean gap), two each way, so a search can miss a lower form. In cells four times as large, relaxed again in r²SCAN at the lower cutoff and with no new search, 55 formation energies moved by 0.13 eV, and 39 levels by 0.12 (root mean squares; both about 9% of that gap). Those of charged added O, of two holes and of two trapped electrons moved by up to 0.5. At the same structures, 16 r²SCAN levels differed in VASP by 0.04 eV, and 47 formation energies by 0.08 (root mean squares; 3 and 6% of that gap).", "lab_check": "No energy or level of this defect in an amorphous film was compared with a measurement, so those and their trends with composition are unchecked. In crystals, the enthalpies of making ZnF₂ and GaF₃ from their metals' oxides and F₂, with O₂ given off, were compared with measured ones, at 298 K and with r²SCAN's harmonic modes. HSE06's were 2.5% off (0.05 eV for each F; a root mean square), within our bar of 0.2 eV, r²SCAN's and DD-PBE0's 3%, and HISS's 6%. HSE06's gap of amorphous InGaZnO₄ is 21% under measured ones, and DD-PBE0's and HISS's are 8 to 9% over.", "cell": {"atoms": "In7 Ga21 Zn42 O84", "side_Å": 12.38, "film's_density_g/cm³": 5.44}, "site": "cell 2, site 80, an O that was chosen at random, apart from its cell's others", "cell's_gap_eV": {"r²SCAN": 1.45, "HSE06": 2.64, "DD-PBE0": 3.71, "HISS": 3.54, "HSE06, relaxed": 2.67}, "calculated_static_permittivity_in_the_correction": 11.7, "charges": [{"charge": "−1", "starting_structures": "45", "it_is": "a fluoride ion", "its_anions": [{"atom": "F", "its_metals_(and_how_many_O_each_has)": "Zn at 1.97 Å (3 O), Zn at 2.23 Å (4 O), In at 2.27 Å (4 O)", "Bader_charge_e": -0.79}], "from_the_chosen_site_Å": 4.14, "film's_change": {"furthest_move": "O by 0.31 Å"}, "atoms_within_3.5_Å_xyz": "F 0.00 0.00 0.00; Zn -1.70 -0.72 0.67; Zn 1.50 1.24 1.10; In 1.16 0.21 -1.94; O 1.27 1.98 -0.72; O 0.09 -2.46 -0.79; O 1.86 -0.47 1.85; O -2.36 1.03 0.99; O -0.78 -0.32 -2.70; Zn -2.34 0.52 -1.71; Zn 0.48 -1.62 2.66; O -2.79 -1.20 -0.89; O -1.45 -2.18 1.86; O 0.50 2.19 2.55; Zn -0.33 3.17 -1.21; Zn -1.55 2.29 2.08", "its_own_atoms'_wavenumbers_cm⁻¹": [422, 243, 202], "formation_energy_eV": {"r²SCAN": -3.06, "HSE06": -3.05, "DD-PBE0": -3.57, "HISS": -3.74, "HSE06, relaxed": -3.07}, "of_which_the_images'_correction_in_r²SCAN_eV": 0.12, "to_add_for_a_free_energy_eV": {"against": "1 bar of F₂", "100 °C": 0.33, "250 °C": 0.45}}], "note_on_the_runs": "A run of rough relaxations has up to four, with the time of all and the steps of the longest.", "run_times": ["rough r²SCAN relaxations of a search, in our DFT code, 13 runs (154 to 155 atoms): 79 to 851 s each on 4 vCPUs (AMD EPYC, Intel Xeon).", "relaxations with a learned potential, and not DFT (155 atoms): 6 s on one shared H100.", "r²SCAN relaxation and single point, in our DFT code (155 atoms): 214 s on 8 vCPUs (AMD EPYC 9755).", "single points in HSE06, DD-PBE0, HISS, with the search for lower states, in our DFT code (155 atoms): 50 s on one H100.", "HSE06 relaxation and single point, in our DFT code (155 atoms): 21 s on one H100.", "r²SCAN force constants by finite differences, in our DFT code, 2 runs (154 to 155 atoms): 166 to 328 s each on 8 vCPUs (AMD EPYC, AMD EPYC 9755).", "the molecule F₂ in each method, with its modes, in our DFT code (2 atoms): 238 s on 8 vCPUs (AMD EPYC 9755).", "rough r²SCAN relaxations of a search, in our DFT code (154 atoms): 44 s on 8 vCPUs (AMD EPYC).", "r²SCAN relaxation and single point, in our DFT code (154 atoms): 11 s on one H200.", "single points in HSE06, DD-PBE0, HISS, with the search for lower states, in our DFT code (154 atoms): 33 s on one H200.", "HSE06 relaxation and single point, in our DFT code (154 atoms): 37 s on one H200.", "single points in r²SCAN, HSE06, DD-PBE0, HISS, with the search for lower states, in our DFT code (154 atoms): 103 s on one H200.", "single points in HSE06, with the search for lower states, in our DFT code (154 atoms): 30 s on one H200."]}